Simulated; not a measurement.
{"formula": "CuFe2S3", "space_group": "Pnma", "property": "the elastic constants, and the bulk, shear and Young's moduli, in a hybrid", "method": {"name": "small strains in a hybrid, starting from the crystal as relaxed in B3LYP", "program": "dft", "run_in": "B3LYP", "as_run": ["The DFT code strained the relaxed crystal in B3LYP. Its stresses aren't corrected for its coarse k-mesh, since we make no such correction for a magnetic insulator."], "in_general": "The crystal is strained slightly along each independent direction, in the hybrid that relaxed it and its own magnetic order. Each cell's atoms are relaxed on a coarse k-mesh, and r²SCAN's change of stress on a fine one corrects for that, except in a magnetic or correlated insulator, or where a strain nearly closes r²SCAN's gap. The moduli are Hill's means at 0 K. The DFT code relaxes the crystal and each strained cell's atoms, and gives the stresses. Our own scripts combine them and fit the constants."}, "notes": ["The DFT code strained the relaxed crystal in B3LYP. Its stresses aren't corrected for its coarse k-mesh, since we make no such correction for a magnetic insulator."], "structure": {"cell": {"a": 6.412, "b": 11.372, "c": 6.614}, "sites": [["Cu", "4c", 0.1312, 0.25, 0.0845], ["Fe", "8d", 0.1428, 0.0866, 0.5825], ["S", "4c", 0.2651, 0.25, 0.4157], ["S", "8d", 0.222, 0.5852, 0.4077]], "relaxed_in": "B3LYP", "starting_structure": "a measured one from the Crystallography Open Database"}, "values": {"bulk_modulus_in_GPa": 59, "shear_modulus_in_GPa": 24, "Young's_modulus_in_GPa": 64}, "notes_on_the_results": {"notes": ["Elastic constants in GPa (atoms relaxed under strains of about 1%, x along a and y in the plane of a and b): C₁₁ = 93.9, C₁₂ = 34.4, C₁₃ = 37.9, C₂₂ = 97.0, C₂₃ = 47.1, C₃₃ = 98.4, C₄₄ = 25.0, C₅₅ = 23.7, C₆₆ = 18.8.", "A polycrystal, by Hill's mean: bulk modulus 58.6 GPa, shear modulus 24.5 GPa, Young's modulus 64.5 GPa, Poisson's ratio 0.32."]}, "run_times": {"this_calculation": ["B3LYP relaxation in a fixed cell for the elastic constants, 7 runs (24 atoms, 18 k-points, spin-polarised): from 2.5 min to 5.8 min (both of those: 4 steps) on 16 vCPUs, summing to 25 min."]}}